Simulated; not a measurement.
{"formula": "Ag6Zn6Sn", "space_group": "Immm", "property": "Bader charges", "method": {"name": "r²SCAN, with Bader's analysis of the density", "program": "our DFT code", "known_error": "In our tests on over 100 crystals, our DFT code's and VASP's mean charges of an element differed by 0.01 e in the median, and by about 0.3 e at most, in perchlorates, where our DFT code's match a calculation with all the electrons."}, "notes": ["Sites are numbered by element in the order of the structure's list, and are given only where an element's atoms differ by 0.05 e or more.", "A Bader charge is not an oxidation state: in a salt it's usually smaller, and in an alloy it also counts how the atoms share the space.", "Our own script averages the atoms' charges, and gives any maximum of the density on a bond between two like atoms of a non-metal or metalloid to those atoms.", "Electrons between the atoms, as in an electride, count as an atom's unless the density has a maximum there.", "The values leave out spin–orbit coupling.", "The remaining notes are on the crystal's structure and ground state.", "r²SCAN puts grey tin, the reference for Sn, about 0.1 eV per atom too far below white tin, the metal (against the real difference in Mehl et al., arXiv:2010.07168). So a metal's formation energy can be about 0.1 eV too high for each Sn atom, as our fit to measured intermetallics also finds, with a wide scatter. That changes its energy above the hull only where elemental Sn is a competing phase."], "values": {"mean_charges_e": {"Ag": -0.18, "Zn": 0.14, "Sn": 0.26}, "charges_of_unlike_sites_e": {"Ag1": -0.14, "Ag2": -0.2, "Ag3": -0.2}, "mean_basin_volumes_Å3": {"Ag": 18.4, "Zn": 13.7, "Sn": 23.6}}, "structure": {"cell": {"a": 5.133, "b": 8.882, "c": 9.461}, "sites": [["Ag", "4g", 0, 0.3423, 0], ["Ag", "4h", 0, 0.3165, 0.5], ["Ag", "4i", 0, 0, 0.3538], ["Zn", "4j", 0.5, 0, 0.2451], ["Zn", "8k", 0.25, 0.25, 0.25], ["Sn", "2a", 0, 0, 0]], "relaxed_in": "r²SCAN", "starting_structure": "a calculated one from the Alexandria database"}, "ground_state": {"method": "r²SCAN", "program": "our DFT code", "energy_above_hull_meV_per_atom": 43, "magnetic_order": "none"}, "run_times": {"this_property": ["Our DFT code, r²SCAN single point with Bader charges (13 atoms, 500 k-points): 15 s on 16 vCPUs (Intel Xeon)."]}}